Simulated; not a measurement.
{"formula": "TaFeOsAl", "space_group": "F-43m", "property": "effective masses", "method": {"name": "r²SCAN without spin–orbit coupling or phonons, as the bare bands' conductivity masses, averaged over each edge's carriers at 300 K", "program": "The DFT code and BoltzTraP2 26.3.1", "known_error": "We have no test on the edges of a gap that may lie between d levels, whose masses depend strongly on the functional."}, "notes": ["The distance to the next band is the least at one k-point, among the states within 0.1 eV of the edge.", "Spin–orbit coupling on its heavy atoms can change the masses markedly.", "The remaining notes are on the crystal's structure and ground state.", "r²SCAN puts the magnetic metals Cr, Fe and Co too low in energy beside many of their compounds, so one that has been made can seem unstable, most of all where that element is among its competing phases.", "In an intermetallic compound, boride, carbide or silicide of a transition metal, the gap in r²SCAN can be too wide as well as too narrow."], "caution": "Some of these results are doubtful; see the notes after them.", "structure": {"cell": {"a": 6.056}, "sites": [["Ta", "4a", 0, 0, 0], ["Fe", "4c", 0.25, 0.25, 0.25], ["Os", "4d", 0.75, 0.75, 0.75], ["Al", "4b", 0.5, 0.5, 0.5]], "relaxed_in": "r²SCAN", "starting_structure": "a calculated one from the Open Quantum Materials Database"}, "values": {"electron_mass_mₑ": 0.29, "electron_density_of_states_mass_mₑ": 0.6, "effective_density_of_conduction_states_at_300_K_per_cm3": 1.2e+19, "conduction_bottom_at": "X", "distance_to_the_next_conduction_band_eV": 0.26, "hole_mass_mₑ": 0.55, "hole_density_of_states_mass_mₑ": 1.1, "effective_density_of_valence_states_at_300_K_per_cm3": 2.8e+19, "valence_top_at": "Γ", "distance_to_the_next_valence_band_eV": 0.0}, "ground_state": {"method": "r²SCAN", "program": "dft", "energy_above_hull_meV_per_atom": 7, "magnetic_order": "none"}, "notes_on_the_results": {"notes": ["Three bands meet at the valence top, to within 5 meV.", "The gap of these bands, 0.43 eV, is well under HSE06's with spin–orbit coupling, 1.14, but HSE06 can overstate the gaps of such compounds, so either may be the nearer."]}, "run_times": {"this_property": ["r²SCAN single point with band energies, 6 runs (4 atoms, 432 k-points): from 4 s (bands at 45 k-points) to 7 s (bands at 320 k-points) on 4 vCPUs (AMD EPYC), summing to 32 s.", "BoltzTraP2, band interpolation and Boltzmann transport (4 atoms, 6 bands, 277 irreducible k-points): 26 s on 4 vCPUs (Intel Xeon).", "Together these used 3.9 vCPU-minutes."]}}